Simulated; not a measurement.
{"formula": "Ni2FeTaO6", "space_group": "R3", "property": "effective masses", "method": {"name": "r²SCAN+U without spin–orbit coupling or phonons, as the bare bands' conductivity masses, averaged over each edge's carriers at 300 K", "program": "The DFT code and BoltzTraP2 26.3.1"}, "notes": ["A carrier's mass is the harmonic mean over directions.", "The distance to the next band is the least at one k-point, among the states within 0.1 eV of the edge.", "Spin–orbit coupling on its heavy atoms can change the masses markedly.", "The moments are held in their order, which a real crystal may have lost at 300 K. Another order, even of nearly the same energy, can halve or double a heavy mass.", "Values are capped at 50 mₑ. A heavier mass is only rough, and the interpolation's noise can make it far too light.", "These masses can depend strongly on the U, and with the same U two codes differed by a quarter in one of our tests. Real carriers in such a crystal may hop as small polarons, which are left out.", "The remaining notes are on the crystal's structure and ground state.", "In our tests on oxides, the gap in r²SCAN with a U missed measured ones by 0.5 eV on average, and was about as often too wide as too narrow.", "r²SCAN+U can choose the wrong magnetic order, or give one to a crystal that really has none."], "caution": "Some of these results are doubtful; see the notes after them.", "values": {"electron_mass_mₑ": "over 50", "electron_masses_by_direction_mₑ": {"in the ab plane": "over 50", "along c": "over 50"}, "electron_density_of_states_mass_mₑ": 46, "effective_density_of_conduction_states_at_300_K_per_cm3": 7.7e+21, "distance_to_the_next_conduction_band_of_its_spin_eV": 0.0, "hole_mass_mₑ": 5.8, "hole_masses_by_direction_mₑ": {"in the ab plane": 4.0, "along c": 40}, "hole_density_of_states_mass_mₑ": 11, "effective_density_of_valence_states_at_300_K_per_cm3": 8.7e+20, "distance_to_the_next_valence_band_of_its_spin_eV": 0.0}, "structure": {"cell": {"a": 5.096, "c": 13.963}, "sites": [["Ni", "3a", 0, 0, 0], ["Ni", "3a", 0, 0, 0.4995], ["Fe", "3a", 0, 0, 0.7064], ["Ta", "3a", 0, 0, 0.2026], ["O", "9b", 0.032, 0.347, 0.2675], ["O", "9b", 0.0367, 0.6797, 0.769]], "relaxed_in": "r²SCAN+U (U = 2.4 eV on Ni and 2.5 eV on Fe)", "starting_structure": "a calculated one from the Alexandria database"}, "ground_state": {"method": "r²SCAN+U", "program": "dft", "energy_above_hull_meV_per_atom": 32, "magnetic_order": "antiferromagnetic"}, "notes_on_the_results": {"notes": ["Electrons: 55 mₑ in the ab plane and 380 along c, with a harmonic mean of 76. Their density-of-states mass, with all bands and valleys, is 45.5 mₑ. At the edge's own wavevector, the next band of its spin lies 0.03 eV higher. Among the states within 0.1 eV of the edge, that vertical distance falls to zero.", "The magnetic cell is twice as large as the crystal's primitive cell. That folds the bands, so the next band can be the same one, brought from another wavevector."], "on_the_method": {"known_error": "We have no test on magnets or on bands as narrow as its electrons' and holes', whose masses depend strongly on the functional and the U, and whose real carriers often hop as small polarons."}}, "run_times": {"this_property": ["r²SCAN+U single point with band energies, 6 runs (20 atoms, 242 k-points, spin-polarised): from 15 s (bands at 2 k-points) to 1.7 min (bands at 289 k-points) on 16 vCPUs (AMD EPYC), summing to 5.3 min.", "BoltzTraP2, band interpolation and Boltzmann transport (20 atoms, 14 bands, 312 irreducible k-points): 9 s on 4 vCPUs (AMD EPYC).", "Together these used 86 vCPU-minutes."]}}